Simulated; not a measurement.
{"formula": "Ti2V2N3", "space_group": "C2/m", "property": "band gap", "method": {"name": "HSE06, without phonons or spin–orbit coupling", "program": "dft", "known_error": "In our tests HSE06 left no gap in two magnets that are measured to have one of about 1 eV or more."}, "notes": ["The calculation keeps the crystal's symmetry, so it could miss a gap that needs orbitals or charges to order, or atoms to pair."], "caution": "Some of these results are doubtful; see the notes after them.", "structure": {"cell": {"a": 9.798, "b": 2.951, "c": 5.067, "beta": 104.18}, "sites": [["Ti", "4i", 0.381, 0, 0.138], ["V", "4i", 0.1431, 0, 0.3612], ["N", "2a", 0, 0, 0], ["N", "4i", 0.2467, 0, 0.7543]], "relaxed_in": "r²SCAN", "starting_structure": "a calculated one from the Alexandria database"}, "values": {"band_gap_eV": 0.0, "sizes_of_the_largest_moments_within_atomic_spheres_μB": {"V": 0.62, "Ti": 0.16}}, "ground_state": {"method": "r²SCAN", "program": "dft", "energy_above_hull_meV_per_atom": 72, "band_gap_eV": 0.0, "magnetic_order": "ferromagnetic", "kind_of_order_is_decided_in_this_method": false}, "notes_on_the_results": {"notes": ["Neither spin has a gap at the Fermi level in HSE06.", "HSE06's run for the gap ends with other moments than the ground state's: the net moment per formula unit goes from 0.61 to 1.18 μB.", "The remaining notes are on the crystal's structure and ground state.", "The magnetic order is undecided, since the lowest states are too close to rank with confidence. DFT often gives a metal weak moments that the real one lacks, so this one's may not be real."]}, "run_times": {"this_property": ["HSE06 single point with band energies, 2 runs (7 atoms, 225 k-points, bands at 14 k-points, spin-polarised): 27 to 42 s each on 16 vCPUs.", "PBEsol+U single point, 5 runs (7 atoms, 36 k-points, spin-polarised): 4 to 8 s each on 4 vCPUs (Intel Xeon), summing to 36 s.", "PBEsol+U search for the lowest filling of the orbitals (7 atoms, 36 k-points, spin-polarised, light settings): 31 s on 4 vCPUs (Intel Xeon).", "PBEsol+U single point (7 atoms, 36 k-points, spin-polarised): 7 s on 4 vCPUs (Intel Xeon).", "Together these used 23 vCPU-minutes."]}}